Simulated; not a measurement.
{"formula": "YSc2In", "space_group": "Immm", "property": "relaxed structure and formation energy", "method": {"name": "r²SCAN", "program": "dft", "known_error": "On alloys and other crystals with few anions or none in our tests, it missed measured formation enthalpies by 0.05 eV per atom and volumes by 1.5% on average. Its competing phases and elements may have used any of our builds. Put on one zero, their energies agreed within 0.13 meV per atom in nine of ten, but about one magnetic run in fifty ended in another state."}, "notes": ["A learned potential took the relaxation's first steps, and DFT finished it. No distortion of lower symmetry was looked for, except any that an order of spins or orbitals brings, so the crystal may be unstable against one.", "The hull is built from a list of measured and predicted phases of these elements, in the same method. Most of those were relaxed by a learned potential and then loosely by DFT, which in a few left the potential's cell as it was.", "In our tests the cohesive energies of 22 transition metals missed by 0.4 eV per atom on average, and a compound carries its elements' errors in proportion.", "The states at the Fermi level are averaged over about 0.1 eV.", "The formation energy is relative to hcp Y (ferromagnetic in r²SCAN, unlike the real metal; the moments lower that metal by about 40 meV per Y atom), hcp Sc (ferromagnetic in r²SCAN, unlike the real metal; the moments lower that metal by about 40 meV per Sc atom) and tetragonal In.", "Our list of phases has no other structure of this formula, so none was compared."], "values": {"formation_energy_eV_per_atom": -0.297, "energy_above_hull_meV_per_atom": 81, "cohesive_energy_eV_per_atom": 3.94, "band_gap_eV": 0.0, "states_at_fermi_level_per_eV_per_atom": 0.92, "unenhanced_sommerfeld_coefficient_mJ_per_K2_per_mol_of_atoms": 2.16, "density_g_per_cm3": 4.7, "volume_Å3_per_atom": 25.91, "magnetic_order": "none", "dimensions_of_bonding": 3, "is_polar": false, "nearest_neighbours_Å": {"Sc–In": 3.06, "Y–In": 3.17}, "neighbours": {"Y": "4 In at 3.17 Å, 8 Sc (4 at 3.52 and 4 at 3.57 Å) and 2 Y at 3.66 Å", "Sc": "2 In at 3.06 Å, 6 Sc (4 at 3.22 and 2 at 3.66 Å) and 4 Y (2 at 3.52 and 2 at 3.57 Å)", "In": "4 Sc at 3.06 Å and 4 Y at 3.17 Å"}, "shortest_distances_of_other_pairs_Å": {"In–In": 3.66}, "lowest_mixture_of_other_formulas": [{"formula": "Sc3In", "space_group": "P6_3/mmc", "share_of_atoms": 0.667, "formation_energy_eV_per_atom": -0.382, "structure_is_from": "the Materials Project"}, {"formula": "Y2In", "space_group": "P6_3/mmc", "share_of_atoms": 0.25, "formation_energy_eV_per_atom": -0.495, "structure_is_from": "the Materials Project"}, {"formula": "Y", "share_of_atoms": 0.083}], "energy_above_that_mixture_meV_per_atom": 81}, "structure": {"cell": {"a": 3.665, "b": 5.185, "c": 10.908}, "sites": [["Y", "2a", 0, 0, 0], ["Sc", "4j", 0.5, 0, 0.2754], ["In", "2c", 0.5, 0.5, 0]], "relaxed_in": "r²SCAN", "before_relaxation": {"source": "a calculated one from the Alexandria database", "space_group": "Immm", "cell": {"a": 3.654, "b": 5.193, "c": 10.889}, "sites": [["Y", "2a", 0, 0, 0], ["Sc", "4j", 0.5, 0, 0.2738], ["In", "2c", 0.5, 0.5, 0]]}}, "notes_on_the_results": {"notes": ["No lower state came from starting with parallel or opposed spins."]}, "run_times": {"relaxation_and_ground_state": ["The learned potential PET-MAD, first guess at the structure, which DFT may not use (4 atoms): 11 s on 4 vCPUs (AMD EPYC).", "r²SCAN single point, 14 runs: from 7 s (4 atoms, 320 k-points, light settings) to 34 s (8 atoms, 160 k-points, spin-polarised, light settings) on 4 vCPUs (Intel Xeon), summing to 4.1 min.", "r²SCAN single point, 3 runs (8 atoms, spin-polarised, light settings): from 6 s (240 k-points) to 9 s (216 k-points) on 16 vCPUs (AMD EPYC), summing to 22 s.", "r²SCAN relaxation (4 atoms, 360 k-points, 6 steps): 16 s on 4 vCPUs (Intel Xeon).", "r²SCAN relaxation (4 atoms, 1,944 k-points, 5 steps): 17 s on 16 vCPUs (Intel Xeon).", "r²SCAN single point with band energies (4 atoms, 432 k-points, bands at 327 k-points): 19 s on 4 vCPUs (Intel Xeon).", "Together these used 30 vCPU-minutes."]}}